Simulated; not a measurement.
{"formula": "CaBe2As2", "space_group": "P-3m1", "property": "lattice thermal conductivity", "of": {"temperature_K": 300}, "method": {"name": "the phonons' Boltzmann equation with three-phonon, four-phonon and isotope scattering, and wave-like tunnelling between branches, on forces from r²SCAN", "program": "The DFT code, phono3py 4.13 and FourPhonon 1.3, with our own scripts for the force constants", "known_error": "In our test of r²SCAN near 300 K on 44 crystals that are bonded in three dimensions, it lay typically 13% above single crystals' measured values and 50% above polycrystals', and one in ten was off by a factor of 2."}, "notes": ["The crystal is taken as perfectly ordered, and any mixing of its elements on one kind of site, as in a solid solution, would usually lower the conductivity, and greatly if their masses differ widely.", "The conductivity is a mean over directions, for the perfect lattice as it is at 0 K, whether or not that survives to this temperature.", "The force constants were fitted to the forces in 114 randomly displaced supercells, with Born charges found by perturbation theory with r²SCAN.", "The strongest bonds set the cubic forces' share, which says little of a loosely held atom.", "The carriers' medians are weighted by the heat that each mode carries, and that of the free path needn't be the product of the other two. These medians follow whichever modes still carry the heat, so more scattering can raise them.", "Branches are counted from the lowest at each wavevector.", "The phonons' mesh has 2,601 wavevectors, and a listed mode's share of the heat is that of all its equivalent wavevectors together. The modes nearest Γ also stand for the longer waves that the mesh misses, so their shares, and those of the lowest frequencies, depend on the mesh.", "The grains' walls are taken to scatter every phonon. The values by axis within one grain have the bulk crystal's tunnelling.", "Wavevectors q are in the reciprocal axes of the conventional cell."], "structure": {"cell": {"a": 3.873, "c": 6.788}, "sites": [["Ca", "1a", 0, 0, 0], ["Be", "2d", "1/3", "2/3", 0.3766], ["As", "2d", "1/3", "2/3", 0.7193]], "relaxed_in": "r²SCAN", "starting_structure": "a calculated one from the Materials Project"}, "values": {"conductivity_W_per_m_K": 26, "conductivity_by_axis_W_per_m_K": {"a": 31, "b": 31, "c": 16}, "isotopically_pure_conductivity_W_per_m_K": 26, "conductivity_in_100_nm_grains_W_per_m_K": 16, "conductivity_by_axis_within_one_100_nm_grain_W_per_m_K": {"a": 20, "b": 20, "c": 9.5}, "frequency_below_which_heat_is_carried_in_100_nm_grains_cm-1": {"50%": 124, "90%": 179}, "percent_of_heat_by_the_lowest_three_branches_in_100_nm_grains": 60, "lattice_thermal_diffusivity_mm2_per_s": 13, "isochoric_heat_capacity_MJ_per_m3_K": 2.02, "heat_carriers": {"median_free_path_nm": 52, "median_speed_km_per_s": 3.0, "median_lifetime_ps": 18, "percent_of_heat_capacity_that_carries_half_the_heat": 5.9}, "frequency_below_which_heat_is_carried_cm-1": {"50%": 117, "90%": 168}, "percent_of_heat_by_frequency_cm-1": {"0 to 40": 9, "40 to 60": 8, "60 to 80": 9, "80 to 100": 11, "100 to 120": 16, "120 to 140": 21, "140 to 160": 14, "160 to 180": 6, "180 to 200": 3, "over 200": 4}, "percent_of_heat_by_branch": {"1": 21, "2": 25, "3": 20, "4": 14, "5": 14, "6": 2, "7 to 15": 5}, "modes_that_carry_the_most_heat": [{"branch": 1, "at": "q = (1/17, 0, 1/9)", "equivalent_wavevectors": 6, "frequency_cm-1": 26, "speed_km_per_s": 3.3, "lifetime_ps": 240, "percent_of_heat": 1.8}, {"branch": 3, "at": "q = (1/17, 0, 0)", "equivalent_wavevectors": 6, "frequency_cm-1": 37, "speed_km_per_s": 6.4, "lifetime_ps": 51, "percent_of_heat": 1.6}, {"branch": 2, "at": "q = (1/17, 0, 1/9)", "equivalent_wavevectors": 6, "frequency_cm-1": 30, "speed_km_per_s": 3.9, "lifetime_ps": 110, "percent_of_heat": 1.1}, {"branch": 3, "at": "q = (0, 1/17, 1/9)", "equivalent_wavevectors": 6, "frequency_cm-1": 45, "speed_km_per_s": 5.5, "lifetime_ps": 54, "percent_of_heat": 1.1}, {"branch": 2, "at": "q = (1/17, 0, 0)", "equivalent_wavevectors": 6, "frequency_cm-1": 24, "speed_km_per_s": 4.1, "lifetime_ps": 74, "percent_of_heat": 1.0}, {"branch": 3, "at": "q = (0, 0, 1/9)", "equivalent_wavevectors": 2, "frequency_cm-1": 34, "speed_km_per_s": 6.2, "lifetime_ps": 95, "percent_of_heat": 1.0}, {"branch": 1, "at": "q = (0, 1/17, 1/9)", "equivalent_wavevectors": 6, "frequency_cm-1": 31, "speed_km_per_s": 3.9, "lifetime_ps": 79, "percent_of_heat": 0.8}, {"branch": 3, "at": "q = (1/17, 1/17, 1/9)", "equivalent_wavevectors": 12, "frequency_cm-1": 70, "speed_km_per_s": 5.9, "lifetime_ps": 19, "percent_of_heat": 0.7}], "heat_capacity_weighted_anharmonic_linewidth_percent_of_frequency": 0.61, "cubic_forces_at_classical_thermal_displacements_percent_of_harmonic": 20, "four_phonon_percent_of_heat_carrying_phonons_scattering": 12, "tunnelling_percent_of_conductivity": 0}, "ground_state": {"method": "r²SCAN", "program": "dft", "energy_above_hull_meV_per_atom": 0, "magnetic_order": "none"}, "notes_on_the_results": {"notes": ["The conductivity would be 17% higher without four-phonon scattering, and 3% lower in the relaxation-time approximation.", "Our own correction for the longest sound waves, which phono3py's mesh samples poorly, gives 4% of the conductivity.", "By the fitted force constants, the lowest optical mode at Γ is 95 cm⁻¹, moving the atoms mostly perpendicular to c, with 90% of its kinetic energy on As; and the lowest mode of the waves that double the cell, at A, is 57 cm⁻¹, moving the atoms mostly perpendicular to c, with 74% of its kinetic energy on As and 19% on Ca.", "A separate calculation of its harmonic spectrum, by frozen waves, found no imaginary mode at its own wavevectors.", "The remaining notes are on the crystal's structure and ground state.", "At its size, the gap in r²SCAN is typically 20 to 40% too narrow, by our tests, and can be under half the real one."]}, "run_times": {"this_property": ["Drawing of randomly displaced supercells: 1 s on 4 vCPUs (Intel Xeon).", "r²SCAN single point, 114 runs: from 12 s (20 atoms, 20 k-points) to 33 s (30 atoms, 18 k-points) on 4 vCPUs (AMD EPYC), summing to 40 min.", "r²SCAN single point, 4 runs (30 atoms): from 9 s (3×3×3 k-mesh) to 15 s (36 k-points) on 16 vCPUs (AMD EPYC), summing to 51 s.", "r²SCAN DFPT permittivity and Born charges with their ground state (5 atoms, 196 k-points, 600-point k-mesh for the density and further k-points of its own for the field's response): 36 s on 4 vCPUs (Intel Xeon 6975P-C).", "phono3py and FourPhonon, phonon Boltzmann transport with three-phonon scattering and randomly sampled four-phonon processes, after a fit of force constants to given forces (5 atoms, 2,601 three-phonon q-points): 2.7 min on 16 vCPUs (Intel Xeon).", "Together these used 3.7 vCPU-hours."]}}